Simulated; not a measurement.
{"formula": "CeU2O7", "space_group": "C2/m", "property": "effective masses", "method": {"name": "r²SCAN+U without spin–orbit coupling or phonons, as the bare bands' conductivity masses, averaged over each edge's carriers at 300 K", "program": "The DFT code and BoltzTraP2 26.3.1"}, "notes": ["A carrier's mass is the harmonic mean over directions.", "The distance to the next band is the least at one k-point, among the states within 0.1 eV of the edge.", "The masses are averaged over magnetic domains.", "The moments are held in their order, which a real crystal may have lost at 300 K. Another order, even of nearly the same energy, can halve or double a heavy mass.", "Values are capped at 50 mₑ. A heavier mass is only rough, and the interpolation's noise can make it far too light.", "These masses can depend strongly on the U, and with the same U two codes differed by a quarter in one of our tests. Real carriers in such a crystal may hop as small polarons, which are left out.", "In reality an actinide's 5f bands are much changed by spin–orbit coupling and by correlation, which are left out, so the figures for any edge that is made of them are only a rough guide.", "The remaining notes are on the crystal's structure and ground state.", "The ground state's moments on uranium are the spins alone, without the orbital moments that spin–orbit coupling brings. The real moments on uranium, and their order, may be quite different, or they may vanish.", "An order of f orbitals can distort a crystal far more here than it really does.", "The ground state's two gaps alone don't show whether spin–orbit coupling has inverted the bands.", "In our tests on UO₂, CeO₂ and CeF₃, the gap in r²SCAN+U was about 1 to 3 eV too narrow (against the measured gaps in Chen and Kaltsoyannis, J. Phys. Chem. C 126, 11426, 2022; Lukens et al., Chemical Science, 2023; and Itoh et al., Journal of Luminescence, 2009).", "With spin–orbit coupling a gap in r²SCAN+U is usually too narrow, unless the bands are inverted, so it needn't be nearer the real one than the gap without.", "r²SCAN+U can choose the wrong magnetic order, or give one to a crystal that really has none."], "caution": "Some of these results are doubtful; see the notes after them.", "values": {"electron_mass_mₑ": 11, "electron_masses_by_direction_mₑ": {"along b": 6.1, "along a": 9.3, "normal to the ab plane": "over 50"}, "electron_density_of_states_mass_mₑ": 16, "effective_density_of_conduction_states_at_300_K_per_cm3": 1.5e+21, "distance_to_the_next_conduction_band_of_its_spin_eV": 0.0, "hole_mass_mₑ": 5.3, "hole_masses_by_direction_mₑ": {"along b": 2.5, "along a": 6.7, "normal to the ab plane": "over 50"}, "hole_density_of_states_mass_mₑ": 6.8, "effective_density_of_valence_states_at_300_K_per_cm3": 4.5e+20, "distance_to_the_next_valence_band_of_its_spin_eV": 0.0}, "structure": {"cell": {"a": 6.521, "b": 3.995, "c": 10.594, "beta": 103.73}, "sites": [["Ce", "2a", 0, 0, 0], ["U", "4i", 0.4407, 0, 0.2994], ["O", "2d", 0, 0.5, 0.5], ["O", "4i", 0.0802, 0, 0.2221], ["O", "4i", 0.2205, 0, 0.6672], ["O", "4i", 0.3638, 0, 0.0785]], "relaxed_in": "r²SCAN+U (U = 1 eV on Ce and 1 eV on uranium)", "starting_structure": "a calculated one from the Alexandria database"}, "ground_state": {"method": "r²SCAN+U", "program": "dft", "energy_above_hull_meV_per_atom": 62, "magnetic_order": "antiferromagnetic"}, "notes_on_the_results": {"notes": ["Electrons: 6.09 mₑ along b, 9.28 along a and over 850 normal to the ab plane, with a harmonic mean of 11.0. Their density-of-states mass, with all bands and valleys, is 15.5 mₑ. At the edge's own wavevector, the next band of its spin lies 0.03 eV higher. Among the states within 0.1 eV of the edge, that vertical distance falls to zero.", "Holes: 2.48 mₑ along b, 6.73 along a and 85 normal to the ab plane, with a harmonic mean of 5.32. Their density-of-states mass, with all bands and valleys, is 6.82 mₑ. At the edge's own wavevector, the next band of its spin lies 0.04 eV lower. Among the states within 0.1 eV of the edge, that vertical distance falls to zero.", "The gap of these bands, 0.46 eV, is well under HSE06's, 1.77, so their edges may be other states than the real ones, or have other shapes.", "The conduction band may be cerium's 4f, which r²SCAN misplaces.", "The magnetic cell is twice as large as the crystal's primitive cell. That folds the bands, so the next band can be the same one, brought from another wavevector.", "The remaining notes are on the crystal's structure and ground state.", "The crystal's relaxation began in space group R-3m with 10 atoms in the primitive cell, and didn't keep that symmetry."], "on_the_method": {"known_error": "We have no test on magnets or on bands as narrow as its electrons' and holes', whose masses depend strongly on the functional and the U, and whose real carriers often hop as small polarons."}}, "run_times": {"this_property": ["r²SCAN+U single point with band energies, 5 runs (20 atoms, 392 k-points, spin-polarised): from 2.6 min (bands at 98 k-points) to 11 min (bands at 320 k-points) on 16 vCPUs (Intel Xeon), summing to 29 min.", "BoltzTraP2, band interpolation and Boltzmann transport (20 atoms, 28 bands, 382 irreducible k-points): 12 s on 4 vCPUs (Intel Xeon).", "Together these used 7.7 vCPU-hours."]}}